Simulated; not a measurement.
{"formula": "YbCl2", "space_group": "Pbca", "property": "relaxed structure and ground state", "method": {"name": "SCAN", "program": "VASP 6.6.1", "in_general": "The crystal is relaxed with density functional theory in VASP, a plane-wave PAW code, using SCAN, a meta-GGA functional, with spin. DFT starts from a learned potential's guess (PET-MAD or PET-OMat) where that lies near the starting structure, and from the starting structure too where the guess goes far. A few collinear magnetic orders are tried wherever a moment survives, and the relaxation keeps the starting symmetry unless such an order lowers it. All this is at 0 K, for perfectly ordered crystals, without zero-point energy, spin–orbit coupling, a Hubbard U or long-range dispersion forces. VASP gives the energies, forces and stresses, and our own optimiser moves the atoms and the cell, with the stress corrected for the finite cutoff."}, "caution": "Some of these results are doubtful; see the notes after them.", "values": {"volume_Å3_per_atom": 24.82, "density_g_per_cm3": 5.44, "formation_energy_eV_per_atom": -2.586, "band_gap_eV": 1.22, "least_direct_gap_eV": 1.23, "magnetic_order": "none"}, "structure": {"cell": {"a": 6.635, "b": 13.084, "c": 6.861}, "sites": [["Yb", "8c", 0.2344, 0.112, 0.0453], ["Cl", "8c", 0.0005, 0.0287, 0.739], ["Cl", "8c", 0.1357, 0.7086, 0.3801]], "relaxed_in": "SCAN", "starting_structure": "a calculated one from the Materials Project", "before_relaxation": {"space_group": "Pbca", "cell": {"a": 6.635, "b": 13.047, "c": 6.851}, "sites": [["Yb", "8c", 0.2323, 0.1123, 0.0446], ["Cl", "8c", 0.0001, 0.0276, 0.7378], ["Cl", "8c", 0.1372, 0.7086, 0.379]]}}, "notes_on_the_results": {"notes": ["Relaxed YbCl₂: space group Pbca, 24 atoms in the primitive cell, 24.82 Å³ per atom, 5.44 g/cm³", "Neighbours: Yb has 7 Cl at 2.74 to 2.87 Å. Cl1 has 4 Yb (2 at 2.83, 1 at 2.85 and 1 at 2.87 Å). Cl2 has 3 Yb (1 at 2.74, 1 at 2.76 and 1 at 2.81 Å).", "DFT ends in this structure from the starting structure.", "Formation energy: −2.586 eV per atom, from fcc Yb (space group Fm-3m) and Cl₂ molecules.", "Magnetism: no moments survive from a start with parallel spins.", "Band gap (SCAN): 1.22 eV, indirect, from the zone-boundary point k = (0.5, 0, 0) to Γ. The least direct gap is 1.23 eV, at Γ. But SCAN puts ytterbium's filled 4f states too high, so the real gap may be much wider. Here k is in the reciprocal axes of the conventional cell."], "on_the_method": {"caveats": ["The least direct gap is 1.23 eV, at Γ. But SCAN puts ytterbium's filled 4f states too high, so the real gap may be much wider."]}}, "run_times": {"this_calculation": ["VASP, SCAN single point, 2 runs (24 atoms, 8 k-points, spin-polarised, light settings): 20 to 23 min each on 4 vCPUs (Intel Xeon).", "VASP, SCAN single point (24 atoms, 48 k-points): 13 min on 16 vCPUs (AMD EPYC).", "The learned potential PET-OMat, finite-difference Hessian to precondition DFT's relaxation, 7 runs (24 atoms): 9 to 19 s each on 4 vCPUs, summing to 93 s.", "VASP, SCAN relaxation, unconverged, 4 runs (24 atoms, 26 steps): from 3.0 h (8 k-points) to 4.6 h (18 k-points) on 16 vCPUs, summing to 16 h.", "VASP, SCAN relaxation, unfinished (24 atoms, 18 k-points): 6.0 h on 16 vCPUs (Intel Xeon).", "VASP, SCAN relaxation, 2 runs (24 atoms, 8 k-points): 2.1 h (14 steps) and 2.6 h (16 steps) on 16 vCPUs.", "VASP, SCAN single point with band energies (24 atoms, 18 k-points, bands at 71 k-points): 39 min on 16 vCPUs (AMD EPYC).", "Together these used 443 vCPU-hours."]}}